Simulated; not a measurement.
{"material": "amorphous SiO₂/largely crystalline HfO₂ with an oxide layer of 75% Cs and 25% Pb", "family": "dipole layers between amorphous silica and largely crystalline hafnia", "design": {"dopant": "Cs", "codopant": "Pb", "share": 25}, "added_cations_1e14_per_cm2": {"Cs": 5.44, "Pb": 1.81}, "method": "Learned potentials made this structure. NEP89 quenched the two films, and PET-MAD relaxed them, and then, with every mass set to 25 u, melted the middle of the stack at 5000 K, held it at 3200 K for 4.5 ps, cooled it to 1400 K in 9 ps and then to 100 K, and relaxed it. r²SCAN at 500 eV (PAW, Γ point, dipole correction) then relaxed it for up to 12 steps, towards 0.12 eV/Å. Atoms tagged 0 stayed where the potentials put them, and those tagged 2 moved as one body. The undoped stacks' and crystalline oxides' values were calculated beforehand in the DFT code, with the same PAW files. A threshold shift is the vacuum step of a blank, which is the same stack with a layer of HfO₂, less this stack's.", "check_against_measurements": "This method missed its check: for six elements, differences between mean shifts were 0.32 V off, where 0.25 was allowed and predicting no change gives 0.44. That supports a large change's direction, and not its size. The other quantities are unchecked. No measured shift was compared for Cs. No measured shift was compared for Pb.", "limits": "There is no silicon channel, gate metal or fixed charge, and the layer was put at the interface by hand. The potentials have no explicit long-range electrostatics. PET-MAD's energies favour large dipoles more than r²SCAN's do, so it probably exaggerates differences between layers. The slab's free faces can set its gap. The melt's height is fixed by an assumed volume for each oxide, which the added thickness mostly repeats.", "note": "This is one small glass. Its step scatters from glass to glass by 0.6 to 1.2 V, depending on the layer, so only the mean of many is a prediction. A state's shares are as the DFT code divides it among the atoms, and another division would give other shares.", "zero_of_the_shifts": "The blank only adds HfO₂ to HfO₂, which should shift nothing, yet its vacuum step lies 0.26 ± 0.05 V from that of the stack with no layer, for an unknown cause. So the zero of these shifts is unsure by about that much, and those from the blank were mostly more negative than the measured ones.", "threshold_shift_of_all_cells_V": {"mean": -2.036, "standard_error": 0.105, "cells": 127, "mean_from_the_stack_with_no_layer": -1.767}, "r2SCAN": {"vacuum_step_hafnia_less_silica_eV": -0.99, "slab_gap_eV": 3.806, "highest_filled_state_shares": {"O": 0.77, "Si": 0.05, "Hf": 0.0, "Cs": 0.01, "Pb": 0.17}, "lowest_empty_state_shares": {"O": 0.35, "Si": 0.02, "Hf": 0.01, "Cs": 0.14, "Pb": 0.47}, "threshold_shift_V": -0.037, "largest_force_left_eV_per_angstrom": 0.287, "dopants": {"Cs": {"effective_coordination_number": 5.5, "oxygen_bond_angstrom": 3.098, "share_of_its_oxygens_on_Si": 0.67, "share_of_its_oxygens_on_Hf": 0.48}, "Pb": {"effective_coordination_number": 5.22, "oxygen_bond_angstrom": 2.532, "share_of_its_oxygens_on_Si": 0.42, "share_of_its_oxygens_on_Hf": 0.58}}, "Si_O_Si_bridges": 43, "oxygens_on_one_Si": 10, "O_O_bonds": 0}, "structure_from_the_learned_potentials": {"cell_angstrom": [10.5, 10.5, 30.0], "elements": "O Si O Si O O O O O O Si O Si O O O O Si O Si O O O Si O O Si O O O O Si Si Si O O Si O Si O O O O O O O Si Si Si O Si O Si Si O Si O O O O Si O Si Si O O O O O O Si O O Hf O O O O O O O Hf O O Hf O O Hf Hf Hf Hf O O O O O Hf O O O O O Hf O Hf Hf Hf O Hf O Hf Hf O O O Hf O Hf Hf O O O O Hf O O O O O O Hf O O Hf O O Hf O O Hf Hf O O O Cs Cs O O O O Cs Cs Pb Cs O Cs Pb", "tags": "1000110001011011010110111001100111110001110011100010011110000100000001001121121222111222111222112121122121211221121121122122122221122211211222111111111111111", "positions_angstrom": [[9.512, 5.461, 10.22], [8.499, 0.38, 6.368], [6.005, 5.307, 7.96], [9.253, 5.872, 6.903], [0.452, 0.598, 16.61], [7.034, 3.443, 9.762], [2.183, 1.842, 8.149], [8.112, 10.235, 7.811], [0.698, 2.908, 6.228], [6.292, 8.997, 9.242], [9.8, 2.844, 7.075], [10.338, 8.059, 10.25], [0.951, 2.182, 9.268], [5.594, 0.103, 7.342], [5.842, 5.046, 12.301], [7.926, 3.596, 14.071], [1.512, 9.627, 7.817], [6.375, 8.08, 10.59], [10.091, 1.973, 8.412], [9.205, 7.0, 9.763], [4.62, 4.349, 9.97], [7.318, 10.379, 5.356], [6.403, 0.99, 9.674], [4.95, 5.566, 11.103], [6.922, 1.256, 14.699], [7.854, 5.862, 6.071], [1.434, 7.113, 6.054], [0.789, 1.369, 10.709], [2.876, 8.178, 9.767], [1.994, 0.681, 5.788], [9.397, 4.352, 7.442], [9.904, 0.992, 11.62], [7.733, 2.09, 13.551], [0.434, 4.783, 10.739], [1.755, 8.21, 12.054], [5.95, 8.802, 11.923], [5.011, 2.874, 6.153], [5.503, 6.865, 5.853], [4.252, 7.87, 5.86], [7.905, 7.464, 10.581], [3.618, 6.328, 11.758], [1.07, 3.728, 9.664], [9.069, 6.907, 8.166], [4.816, 9.271, 5.145], [10.21, 9.958, 12.019], [1.474, 6.008, 10.544], [7.274, 2.033, 10.554], [2.5, 8.381, 8.209], [2.096, 2.129, 6.544], [8.59, 2.023, 6.346], [2.456, 7.168, 10.997], [5.71, 4.23, 5.572], [5.738, 3.947, 8.836], [0.093, 8.386, 11.85], [8.763, 1.408, 10.545], [9.748, 10.239, 17.316], [0.111, 4.224, 12.177], [1.685, 7.072, 7.673], [0.053, 6.23, 5.935], [9.991, 10.393, 6.062], [1.025, 9.971, 6.287], [6.826, 2.079, 12.12], [6.66, 10.376, 8.523], [6.28, 5.552, 6.359], [3.852, 8.416, 7.327], [5.303, 1.534, 5.271], [3.381, 3.003, 6.119], [5.571, 2.79, 7.698], [1.128, 8.597, 5.459], [8.243, 0.204, 16.884], [5.718, 0.02, 5.718], [2.946, 6.941, 5.368], [5.503, 9.28, 16.863], [4.532, 9.198, 18.594], [6.504, 9.26, 23.035], [9.887, 7.437, 12.888], [2.02, 2.858, 17.256], [6.501, 4.013, 23.037], [5.524, 6.755, 10.183], [8.254, 3.687, 24.848], [8.253, 8.939, 24.848], [4.751, 5.128, 23.33], [3.129, 0.35, 18.912], [0.406, 7.849, 19.808], [6.171, 0.731, 16.747], [10.002, 9.262, 23.032], [1.26, 1.245, 24.795], [8.252, 10.376, 23.322], [9.882, 9.485, 20.59], [2.908, 1.262, 20.705], [6.719, 6.624, 20.61], [10.005, 1.287, 22.841], [4.754, 1.245, 24.795], [3.0, 4.014, 23.037], [7.159, 2.672, 20.007], [8.18, 0.027, 21.183], [4.754, 10.375, 23.323], [4.124, 0.979, 16.088], [1.251, 3.685, 24.855], [5.921, 2.705, 17.454], [3.036, 7.772, 19.327], [6.503, 6.538, 22.846], [3.002, 7.791, 24.427], [6.587, 5.392, 19.065], [3.002, 2.538, 24.422], [5.598, 3.688, 19.154], [10.003, 2.541, 24.423], [3.505, 4.796, 19.205], [1.364, 7.86, 17.98], [1.248, 8.938, 24.849], [1.252, 5.126, 23.33], [9.969, 6.167, 20.626], [9.871, 0.014, 18.944], [3.005, 1.291, 22.835], [5.925, 0.28, 18.811], [1.669, 4.164, 18.665], [4.748, 3.685, 24.851], [3.229, 6.268, 20.609], [2.431, 0.848, 17.09], [10.006, 4.01, 23.036], [8.246, 1.248, 24.792], [10.21, 4.66, 19.274], [1.259, 6.498, 24.799], [1.251, 10.378, 23.322], [8.314, 5.185, 21.253], [3.007, 6.541, 22.843], [3.001, 9.266, 23.04], [10.002, 6.537, 22.845], [8.254, 6.497, 24.801], [8.543, 7.723, 20.604], [6.322, 0.962, 20.649], [6.501, 1.288, 22.836], [4.754, 8.935, 24.848], [6.504, 7.789, 24.427], [1.63, 2.674, 20.106], [5.594, 8.022, 19.826], [10.003, 7.793, 24.424], [1.454, 5.964, 17.53], [2.648, 9.137, 17.098], [6.501, 2.54, 24.42], [8.254, 5.127, 23.328], [4.753, 6.495, 24.805], [4.947, 5.51, 21.241], [4.623, 10.464, 21.235], [4.804, 3.704, 14.813], [4.082, 8.766, 14.35], [9.236, 1.517, 13.039], [1.399, 5.514, 21.138], [1.156, 10.404, 21.205], [10.176, 8.661, 17.119], [7.986, 8.931, 14.346], [1.078, 5.67, 14.449], [9.538, 2.708, 20.657], [3.846, 0.38, 10.999], [4.609, 2.386, 20.407], [8.921, 3.292, 16.828], [8.214, 5.294, 12.555]]}, "structure_after_r2SCAN": {"cell_angstrom": [10.5, 10.5, 30.0], "elements": "O Si O Si O O O O O O Si O Si O O O O Si O Si O O O Si O O Si O O O O Si Si Si O O Si O Si O O O O O O O Si Si Si O Si O Si Si O Si O O O O Si O Si Si O O O O O O Si O O Hf O O O O O O O Hf O O Hf O O Hf Hf Hf Hf O O O O O Hf O O O O O Hf O Hf Hf Hf O Hf O Hf Hf O O O Hf O Hf Hf O O O O Hf O O O O O O Hf O O Hf O O Hf O O Hf Hf O O O Cs Cs O O O O Cs Cs Pb Cs O Cs Pb", "tags": "1000110001011011010110111001100111110001110011100010011110000100000001001121121222111222111222112121122121211221121121122122122221122211211222111111111111111", "positions_angstrom": [[9.624, 5.532, 10.185], [8.499, 0.38, 6.368], [6.005, 5.307, 7.96], [9.253, 5.872, 6.903], [1.171, 0.858, 16.11], [7.085, 3.424, 9.697], [2.183, 1.842, 8.149], [8.112, 10.235, 7.811], [0.698, 2.908, 6.228], [6.294, 8.981, 9.217], [9.8, 2.844, 7.075], [10.567, 8.04, 10.172], [0.975, 2.191, 9.237], [5.594, 0.103, 7.342], [5.922, 5.004, 12.358], [8.168, 3.622, 14.016], [1.512, 9.627, 7.817], [6.532, 8.108, 10.573], [10.091, 1.973, 8.412], [9.336, 7.071, 9.734], [4.679, 4.371, 10.007], [7.318, 10.379, 5.356], [6.421, 0.983, 9.685], [5.112, 5.565, 11.13], [7.374, 1.161, 14.53], [7.854, 5.862, 6.071], [1.434, 7.113, 6.054], [0.882, 1.343, 10.643], [2.967, 8.158, 9.732], [1.994, 0.681, 5.788], [9.397, 4.352, 7.442], [10.014, 0.942, 11.511], [8.03, 2.136, 13.434], [0.5, 4.798, 10.717], [1.905, 8.245, 12.024], [6.074, 8.813, 11.9], [5.011, 2.874, 6.153], [5.503, 6.865, 5.853], [4.252, 7.87, 5.86], [8.12, 7.698, 10.558], [3.82, 6.433, 11.72], [1.087, 3.742, 9.626], [9.069, 6.907, 8.166], [4.816, 9.271, 5.145], [10.28, 9.913, 11.957], [1.637, 5.948, 10.655], [7.37, 2.021, 10.494], [2.5, 8.381, 8.209], [2.096, 2.129, 6.544], [8.59, 2.023, 6.346], [2.591, 7.18, 10.985], [5.71, 4.23, 5.572], [5.738, 3.947, 8.836], [0.248, 8.369, 11.79], [8.822, 1.3, 10.467], [10.55, 10.443, 16.878], [0.108, 4.215, 12.13], [1.685, 7.072, 7.673], [0.053, 6.23, 5.935], [9.991, 10.393, 6.062], [1.025, 9.971, 6.287], [7.041, 2.154, 12.075], [6.66, 10.376, 8.523], [6.28, 5.552, 6.359], [3.852, 8.416, 7.327], [5.303, 1.534, 5.271], [3.381, 3.003, 6.119], [5.571, 2.79, 7.698], [1.128, 8.597, 5.459], [9.02, 0.382, 16.554], [5.718, 0.02, 5.718], [2.946, 6.941, 5.368], [6.108, 9.415, 16.797], [5.46, 9.427, 18.658], [7.571, 9.385, 22.592], [10.083, 7.348, 12.787], [2.811, 3.047, 16.925], [7.568, 4.138, 22.593], [5.851, 6.67, 10.23], [9.321, 3.812, 24.404], [9.321, 9.063, 24.405], [5.819, 5.252, 22.887], [4.038, 0.511, 18.526], [1.306, 8.07, 19.345], [6.828, 0.872, 16.492], [11.07, 9.386, 22.589], [2.327, 1.37, 24.352], [9.319, 10.501, 22.879], [10.911, 9.728, 20.139], [3.889, 1.492, 20.292], [7.785, 6.712, 20.233], [11.073, 1.411, 22.398], [5.821, 1.37, 24.351], [4.067, 4.139, 22.594], [8.176, 2.923, 19.616], [9.216, 0.218, 20.755], [5.821, 10.5, 22.88], [4.845, 1.168, 15.774], [2.318, 3.81, 24.412], [6.693, 2.825, 17.225], [3.882, 8.002, 18.803], [7.57, 6.662, 22.402], [4.069, 7.916, 23.984], [7.631, 5.613, 18.61], [4.069, 2.663, 23.979], [6.528, 3.958, 18.861], [11.07, 2.665, 23.98], [4.562, 5.066, 18.696], [2.175, 8.055, 17.488], [2.316, 9.063, 24.406], [2.32, 5.25, 22.886], [11.03, 6.385, 20.213], [10.884, 0.245, 18.497], [4.072, 1.416, 22.392], [7.026, 0.358, 18.551], [2.657, 4.427, 18.271], [5.816, 3.81, 24.408], [4.425, 6.546, 20.118], [3.163, 0.957, 16.721], [11.073, 4.135, 22.593], [9.313, 1.373, 24.349], [11.202, 4.878, 18.855], [2.326, 6.622, 24.356], [2.319, 10.502, 22.878], [9.374, 5.321, 20.819], [4.074, 6.666, 22.399], [4.068, 9.39, 22.597], [11.07, 6.662, 22.402], [9.322, 6.622, 24.357], [9.487, 7.888, 20.206], [7.376, 1.222, 20.266], [7.568, 1.412, 22.393], [5.821, 9.059, 24.405], [7.571, 7.914, 23.984], [2.682, 2.94, 19.746], [6.164, 7.883, 19.848], [11.07, 7.918, 23.981], [2.411, 6.164, 17.026], [3.138, 9.42, 16.512], [7.568, 2.664, 23.977], [9.322, 5.252, 22.884], [5.82, 6.619, 24.361], [6.034, 5.433, 20.775], [5.648, 10.557, 20.731], [5.184, 3.995, 14.985], [4.712, 8.355, 14.342], [9.519, 1.616, 12.903], [2.501, 5.801, 20.614], [2.204, 10.577, 20.766], [10.898, 8.839, 16.709], [8.438, 8.798, 14.518], [1.519, 5.623, 14.172], [10.518, 2.957, 20.194], [3.998, 0.387, 11.364], [5.628, 2.553, 20.068], [9.761, 3.38, 16.479], [8.368, 5.305, 12.517]]}, "run_times": ["melt and quench of 2 cells with the learned potential PET-MAD, 64 runs (157 atoms): 2,016 to 4,639 s each on 4 vCPUs (AMD EPYC, Intel Xeon).", "r²SCAN relaxation, 127 runs (157 atoms): 111 to 1,214 s each on 16 vCPUs (AMD EPYC, Intel Xeon).", "HSE06 single point, 4 runs (157 atoms): 427 to 659 s each on 16 vCPUs (AMD EPYC)."]}